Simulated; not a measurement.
{"formula": "LuB2C", "space_group": "Pbam", "property": "Seebeck coefficient against doping and temperature", "of": {"carriers": "electrons"}, "method": {"name": "Boltzmann equation at a constant relaxation time, on r²SCAN's bands with spin–orbit coupling", "program": "The DFT code and BoltzTraP2 26.3.1", "known_error": "In our tests on six undoped semimetals at 300 K, it had the wrong sign in four, and missed the measured coefficients by 9 to 177 μV/K. In later tests with the DFT code on ScAs and WSi₂, whose bands overlap by over 1 eV, it had the right signs, and missed their small coefficients by up to 7 μV/K. Our only test on a doped crystal whose bands overlap by over 0.1 eV in r²SCAN was Cu₃SbSe₄, which is really a semiconductor, and there it missed measured coefficients by up to 340 μV/K."}, "notes": ["Each mass is that of one parabolic band with as many electrons and the same conductivity or Seebeck coefficient. Those are of the electrons alone, and count the undoped crystal's own among them.", "The values without an axis are for grains of all orientations side by side.", "While one sign of carrier conducts, the coefficient depends on how the relaxation time changes with energy, and not on its length. The second set of values has scattering in proportion to the density of states, which in doped crystals missed measurements by more, nearly always falling short, and sometimes had the wrong sign. Among undoped semimetals it had the measured sign in CoSi, NbP, NbAs, TaAs and ScAs, but on r²SCAN's bands not in Fe₂VAl.", "Doping only moves the Fermi level in the static crystal's bands, which is crude at 10²¹ per cm³. Phonon drag and polarons are left out, and whether the crystal can be so doped or so heated isn't calculated."], "caution": "Some of these results are doubtful; see the notes after them.", "values": {"seebeck_coefficient_microvolt_per_K": null}, "structure": {"cell": {"a": 6.664, "b": 6.769, "c": 3.576}, "sites": [["Lu", "4g", 0.1889, 0.193, 0], ["B", "4h", 0.0963, 0.9071, 0.5], ["B", "4h", 0.1531, 0.4674, 0.5], ["C", "4h", 0.041, 0.6782, 0.5]], "relaxed_in": "r²SCAN", "starting_structure": "a calculated one from the Materials Project"}, "ground_state": {"method": "r²SCAN", "program": "dft", "energy_above_hull_meV_per_atom": 0, "magnetic_order": "none"}, "notes_on_the_results": {"notes": ["The interpolation misses further points by about 21 meV, which is more than our check allows. So the figures are only a guide, and aren't counted as this crystal's values.", "The undoped crystal's own electrons and holes change the coefficient by 10 μV/K or more up to 10²¹ per cm³ at 300 K, up to 10²¹ at 600 K and up to 10²¹ at 900 K, and the second set's often at heavier doping and lower temperature too. Those values, of which some even have their sign reversed, hang on the overlap, and on giving electrons and holes the same relaxation time. r²SCAN can close a real gap.", "The bands have an overlap of 1.59 eV, against an overlap of 1.47 eV without spin–orbit coupling. A narrow gap or an overlap can change much with the method, and these results with it.", "Within 0.3 eV of their bottom, the conduction bands have minima at a point near k = (0.02, 0.3, 0.5) (2 valleys). Here k is in the reciprocal axes of the conventional cell. Valleys with a barrier of under 15 meV between them count as one.", "BoltzTraP2 interpolated the bands from 808 k-points that symmetry leaves distinct, and misses further points in and around the overlap by about 21 meV.", "If the real crystal has a gap, even HSE06 may leave it too narrow or closed, since the structure was relaxed without one, which can move the bonds that set it.", "The undoped values hang on the overlap, and the coefficient above all on the assumption that electrons and holes have the same relaxation time.", "No doping that was calculated gives the coefficient the carriers' own sign, so they have no power factor."]}, "run_times": {"this_property": ["r²SCAN+SOC single point with band energies, 5 runs (16 atoms, 350 k-points): from 35 s (bands at 136 k-points) to 2.5 min (bands at 255 k-points) on 16 vCPUs, summing to 5.7 min.", "BoltzTraP2, band interpolation and Boltzmann transport (16 atoms, 10 bands, 808 irreducible k-points): 34 s on 4 vCPUs (AMD EPYC).", "BoltzTraP2, band interpolation and search for valleys (16 atoms, 10 bands, 808 irreducible k-points): 32 s on 4 vCPUs (AMD EPYC).", "Together these used 95 vCPU-minutes."]}}